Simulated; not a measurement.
{"formula": "CePmCl5", "space_group": "P2_1/m", "property": "magnetic ground state among collinear orders", "method": {"name": "r²SCAN+U (U = 1 eV on Ce)", "program": "our DFT code", "known_error": "On oxides and halides of Ce and uranium we have tested it on only two measured magnets, which are too few to give its error."}, "notes": ["The moments are spins alone, and a site's is that within a sphere whose radius is about 0.4 of its atom's shortest bond.", "Pm is calculated as trivalent, with its 4f electrons held in the core, so their moment and levels are left out. Its PAW file is pslibrary's, regenerated with an added f projector that was set by agreement with VASP.", "Going by its neighbours Nd and Sm, Pm is probably divalent in salts such as its diiodide, but is held trivalent here. This crystal's salt-forming anions can't take three electrons from each Pm, so it may really hold Pm²⁺, with another gap, volume and energy, or lie above a mixture that does."], "caution": "Some of these results are doubtful; see the notes after them.", "structure": {"cell": {"a": 7.348, "b": 4.076, "c": 12.719, "beta": 91.55}, "sites": [["Ce", "2e", 0.0614, 0.25, 0.3353], ["Pm", "2e", 0.5735, 0.25, 0.8428], ["Cl", "2e", 0.1524, 0.25, 0.5674], ["Cl", "2e", 0.3168, 0.25, 0.0135], ["Cl", "2e", 0.657, 0.25, 0.6285], ["Cl", "2e", 0.667, 0.25, 0.2248], ["Cl", "2e", 0.9525, 0.25, 0.8278]], "relaxed_in": "r²SCAN+U (U = 1 eV on Ce)", "starting_structure": "a calculated one from the Alexandria database"}, "values": {"magnetic_order_without_the_4f_moments_of_Pm": "ferromagnetic", "kind_of_order_is_decided_in_this_method": false, "net_moment_without_the_4f_moments_of_Pm_μB_per_formula_unit": 2.0, "magnetisation_without_the_4f_moments_of_Pm_T": 0.12, "site_moments_without_the_4f_moments_of_Pm_μB": {"Ce": 1.23, "Pm": 0.16}, "list_of_orders": [{"order": "parallel spins", "energy_meV_per_magnetic_atom": 0}, {"order": "spins opposed in none of the Pm–Pm pairs at 4.64 Å, none at 7.35 Å and all of the Ce–Ce pairs at 4.74 Å", "energy_meV_per_magnetic_atom": 0.1}, {"order": "spins opposed in all of the Pm–Pm pairs at 4.64 Å, none at 7.35 Å and none of the Ce–Ce pairs at 4.74 Å", "energy_meV_per_magnetic_atom": 0.2}]}, "ground_state": {"method": "r²SCAN+U", "program": "our DFT code", "energy_above_hull_meV_per_atom": 0}, "notes_on_the_results": {"notes": ["By their coarse meshes of k-points, the list's energies can be several meV off.", "The magnetic order is undecided, since the lowest states are too close to rank with confidence. One of them has opposed spins and no net moment, and the values are for another.", "This is the lowest state found from 35 collinear starts. The list's distances and energies, per Ce, are from rougher runs with fewer k-points, on the structure relaxed from parallel spins. With the full k-points, and relaxed only where that promised a gain, the best other state lies 0.2 meV per Ce higher. In the rougher runs, an opposed order at +0.6 meV per Ce has a gap in r²SCAN+U that is 0.06 eV wider than parallel spins'. The list leaves out further states, from +0.5 up.", "An order of the f orbitals shifts atoms by up to 0.03 Å, which is averaged out in the structure that is given. Before that averaging, Ce has 8 Cl at 2.85 to 3.19 Å.", "The electrons with a U may settle in several states, and this is the lowest that a search found in this cell. The orbitals with a U have less symmetry than the starting structure, and the atoms were free to follow. The moment on Ce is the spin alone, without the orbital moment, which opposes the spin and is usually larger. A run that starts from free atoms' orbitals, with high parallel spins, ends instead in a metal. That lies 25 meV per atom above the lowest state that a search of the orbitals finds, with both on a starting guess that a learned potential had relaxed and DFT hadn't."]}}